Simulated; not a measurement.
{"formula": "Sc5HfZn6", "space_group": "Cmmm", "property": "electric field gradients and quadrupole couplings", "method": {"name": "r²SCAN", "program": "dft", "known_error": "In our tests on 74 crystals, none a known magnet or with a U, 83 quadrupole couplings lay typically 10% from the measured ones, but small ones can be far off, and in four salts with nearly degenerate d orbitals Fe's Mössbauer splittings were mostly 1.6 to 3 times too large."}, "notes": ["The gradients are for atoms at rest. Vzz is the tensor's principal value of largest size. A coupling is the size of eQVzz/h, for the isotope's tabulated quadrupole moment Q (Stone, IAEA, INDC(NDS)-0833, 2021). A site's number counts its element's sites in the structure's order.", "Spin–orbit coupling is left out, which can move the gradients at and beside Hf. In our tests it moved some heavy elements' by next to nothing, and Bi's in Bi₂Se₃ by over half.", "The gradients are those of the magnetic state, whose order, uneven filling of the orbitals or slight distortion can give a site a gradient or an asymmetry that the structure's symmetry forbids. Where it makes a site's atoms differ, the largest is given. An NQR line leaves out the hyperfine field of that order, which would split it."], "caution": "Some of these results are doubtful; see the notes after them.", "structure": {"cell": {"a": 4.692, "b": 14.099, "c": 6.644}, "sites": [["Sc", "2a", 0, 0, 0], ["Sc", "4i", 0, 0.332, 0], ["Sc", "4j", 0, 0.3337, 0.5], ["Hf", "2d", 0, 0, 0.5], ["Zn", "4l", 0, 0.5, 0.2502], ["Zn", "8n", 0, 0.1659, 0.2515]], "relaxed_in": "r²SCAN", "starting_structure": "a calculated one from the Alexandria database"}, "values": {"sites": {"Sc1": {"Vzz_1e21_V_per_m2": -1.64, "asymmetry": 0.05, "Vzz_axis": "along c", "isotope": "45Sc", "quadrupole_coupling_size_MHz": 8.75, "highest_NQR_line_MHz": 1.87}, "Sc2": {"Vzz_1e21_V_per_m2": 0.11, "asymmetry": 0.51, "Vzz_axis": "along c", "isotope": "45Sc", "quadrupole_coupling_size_MHz": 0.559, "highest_NQR_line_MHz": 0.117}, "Sc3": {"Vzz_1e21_V_per_m2": 0.86, "asymmetry": 0.47, "Vzz_axis": "along c", "isotope": "45Sc", "quadrupole_coupling_size_MHz": 4.59, "highest_NQR_line_MHz": 0.962}, "Hf": {"Vzz_1e21_V_per_m2": 3.26, "asymmetry": 0.34, "isotope": "177Hf", "quadrupole_coupling_size_MHz": 266, "highest_NQR_line_MHz": 56.3}, "Zn1": {"Vzz_1e21_V_per_m2": 0.86, "asymmetry": 0.77, "isotope": "67Zn", "quadrupole_coupling_size_MHz": 2.55, "highest_NQR_line_MHz": 0.701}, "Zn2": {"Vzz_1e21_V_per_m2": -0.98, "asymmetry": 0.19, "isotope": "67Zn", "quadrupole_coupling_size_MHz": 2.88, "highest_NQR_line_MHz": 0.858}}}, "ground_state": {"method": "r²SCAN", "program": "dft", "energy_above_hull_meV_per_atom": 14, "magnetic_order": "ferromagnetic", "kind_of_order_is_decided_in_this_method": false}, "notes_on_the_results": {"notes": ["At Sc2, a coarser mesh of k-points changes the gradient by 16%.", "At Hf, Zn1 and Zn2, a coarser mesh of k-points may change the gradient by up to a quarter, or by 0.04 × 10²¹ V/m² where it is small.", "The remaining notes are on the crystal's structure and ground state.", "The magnetic order is undecided, since the lowest states are too close to rank with confidence. DFT often gives a metal weak moments that the real one lacks, so this one's may not be real."]}, "run_times": {"this_property": ["r²SCAN single point with electric field gradients, 2 runs (12 atoms, spin-polarised): 52 s (432 k-points) and 1.7 min (900 k-points) on 16 vCPUs (AMD EPYC)."]}}